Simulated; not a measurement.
{"formula": "Fr2Tl3Br5", "space_group": "C2/m", "property": "refractive index and optical absorption", "method": {"name": "r²SCAN+rVV10 by independent particles, moved to HSE06's gap, without excitons, local fields, phonons or spin–orbit coupling", "program": "dft", "known_error": "In our tests on 54 crystals with direct gaps over 1.2 eV, it missed the refractive index measured below the gap by 3% on average, while Abbe numbers were about a quarter too high, and absorption near the edge was often only half the measured."}, "notes": ["If p, d or f levels of Tl form a band edge, spin–orbit coupling mixes them, which can brighten a weak or forbidden transition, though not one that parity forbids, and can shrink the spread between polarisations.", "The onsets share the error of HSE06's gap. In our tests on ten halides of Tl or Pb, HSE06 without spin–orbit coupling missed the measured gap by 0.3 eV on average, either way.", "In our tests on five halides of Tl or Pb, HSE06's gap with the coupling was 0.4 to 1.0 eV narrower than the measured one.", "Coordinates of k are in the reciprocal axes of the conventional cell.", "The remaining notes are on the crystal's structure and ground state.", "Nearly all the compounds of Fr from which the hull is built are copies of like elements' compounds, so a missing competing phase is likelier than usual.", "Without spin–orbit coupling, the gap in r²SCAN+rVV10 of a halide of Tl or Pb is typically about 10% too narrow.", "With spin–orbit coupling a gap in r²SCAN+rVV10 is usually too narrow, so it needn't be nearer the real one than the gap without."], "caution": "Some of these results are doubtful; see the notes after them.", "values": {"refractive_index_at_long_wavelengths": 1.93, "electronic_permittivity": 3.73, "refractive_index_at_589_nm": 2.0, "refractive_index_at_589_nm_by_polarisation": {"along b": 1.95, "nearly perpendicular to the ab plane": 2.01, "at 6° from a": 2.03}, "birefringence_at_long_wavelengths": 0.07, "birefringence_at_589_nm": 0.084, "abbe_number": 18, "onset_of_direct_absorption_at_1_per_μm_eV": 3.72, "onset_above_band_gap_eV": 0.12, "onset_of_direct_absorption_at_10_per_μm_eV": 4.3, "direct_absorption_at_589_nm_per_μm": 0, "efficiency_of_an_ideal_solar_cell_0.5_μm_thick_by_direct_absorption_percent": 0.5}, "structure": {"cell": {"a": 17.574, "b": 4.709, "c": 12.447, "beta": 126.47}, "sites": [["Fr", "4i", 0.1681, 0, 0.7667], ["Tl", "2a", 0, 0, 0], ["Tl", "4i", 0.3862, 0, 0.6286], ["Br", "2d", 0, 0.5, 0.5], ["Br", "4i", 0.203, 0, 0.3045], ["Br", "4i", 0.4085, 0, 0.0821]], "relaxed_in": "r²SCAN+rVV10", "starting_structure": "a guess, made by putting other elements into another crystal's structure, with its cell estimated from like compounds, by learned potentials and a fit to DFT's volumes"}, "ground_state": {"method": "r²SCAN+rVV10", "program": "dft", "energy_above_hull_meV_per_atom": 55, "magnetic_order": "none"}, "notes_on_the_results": {"notes": ["Every transition is moved up by 0.56 eV, which makes the least direct gap 3.62 eV, as in HSE06. That is also its band gap, to within 0.02 eV.", "The transition across r²SCAN+rVV10's least direct gap, at the zone-boundary point k = (0.5, 0.5, 0), is weak: its Kane energy 2|p|²/m is 0.27 eV, as a mean over polarisations. The first transition at that point whose mean Kane energy is 1 eV or more lies 1.16 eV higher.", "Some polarisation reaches 1 per μm at 3.66 eV, and at 4.09 eV all of them do, a spread of 0.43 eV. The first polarisation lies along b and the last at 20° from a, 90° apart.", "Up to 11 eV, the mean ε₂, smoothed by 0.1 eV, has peaks of 6.1 at 6.0 eV and 2.9 at 9.0 eV.", "Spin–orbit coupling, which is left out, narrows the least direct gap by 0.19 eV, and may move the onsets by as much."]}, "run_times": {"this_property": ["HSE06 single point with band energies (10 atoms, 24 k-points, bands at 5 k-points): 20 s on 32 vCPUs (Intel Xeon).", "r²SCAN+rVV10 single point with independent-particle optics, 2 runs (10 atoms, 48 k-points): 66 s (1 k-point for the optics, 27 empty bands) and 12 min (69 empty bands, k·p interpolation between the k-points) on 4 vCPUs (Intel Xeon).", "Together these used 64 vCPU-minutes."]}}